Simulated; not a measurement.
{"formula": "HfV2O7", "space_group": "Pa-3", "property": "electronic permittivity and Born charges", "method": {"name": "HSE06 perturbation theory, with the ions held, on the structure from r²SCAN", "program": "dft", "known_error": "In our tests of HSE06 on 19 crystals without moments, the electronic permittivity was typically 2% from the measured one, and at worst 35% too low."}, "notes": ["The indices and the reflectance, at normal incidence, hold well below the gap and above the vibrations, and the polarisability is by Clausius and Mossotti's relation.", "Tensors have x along a and y in the plane of a and b, and a Born tensor is that of the atom at its site's listed position, with a row for each direction of the field. An element's sites are numbered in the structure's order.", "The structure's stability wasn't tested in HSE06.", "The values leave out spin–orbit coupling.", "The remaining notes are on the crystal's structure and ground state.", "In our tests on thirteen oxides of pentavalent V, the gap in r²SCAN was from 13% narrower than the measured one to 30% wider, and more often wider."], "values": {"electronic_permittivity": 3.47, "refractive_index": 1.86, "principal_refractive_indices": [1.864, 1.864, 1.864], "birefringence": 0.0, "reflectance_below_the_gap": 0.091, "electronic_polarisability_Å3_per_formula_unit": 18.9, "electronic_permittivity_tensor": [[3.47, 0, 0], [0, 3.47, 0], [0, 0, 3.47]], "born_charges_e": [{"site": "Hf", "mean": 7.45, "tensor": [[7.45, 0.67, -0.84], [-0.84, 7.45, 0.67], [0.67, -0.84, 7.45]]}, {"site": "V", "mean": 4.87, "tensor": [[4.87, 0.16, -0.12], [-0.12, 4.87, 0.16], [0.16, -0.12, 4.87]]}, {"site": "O1", "mean": -2.39, "tensor": [[-2.39, -1.89, -1.9], [-1.9, -2.39, -1.89], [-1.89, -1.9, -2.39]]}, {"site": "O2", "mean": -2.47, "tensor": [[-1.14, -1.04, 0.38], [-1.29, -5.17, 1.13], [0.27, 0.89, -1.09]]}]}, "structure": {"cell": {"a": 8.874}, "sites": [["Hf", "4a", 0, 0, 0], ["V", "8c", 0.3854, 0.3854, 0.3854], ["O", "4b", 0.5, 0.5, 0.5], ["O", "24d", 0.0634, 0.704, 0.4079]], "relaxed_in": "r²SCAN", "starting_structure": "a calculated one from the Materials Project"}, "ground_state": {"method": "r²SCAN", "program": "dft", "energy_above_hull_meV_per_atom": 0, "magnetic_order": "none"}, "run_times": {"this_property": ["HSE06 single point (40 atoms, 4 k-points): 64 s on 16 vCPUs (AMD EPYC).", "HSE06 DFPT permittivity and Born charges with their ground state (40 atoms, 4 k-points): 6.5 min on 16 vCPUs (AMD EPYC).", "Together these used 2.0 vCPU-hours."]}}